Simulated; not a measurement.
{"formula": "ScRh", "space_group": "Pm-3m", "property": "relaxed structure and formation energy", "method": {"name": "r²SCAN", "program": "dft", "known_error": "On alloys and other crystals with few anions or none in our tests, it missed measured formation enthalpies by 0.05 eV per atom and volumes by 1.5% on average."}, "notes": ["A learned potential took the relaxation's first steps, and DFT finished it. No distortion of lower symmetry was looked for, except any that an order of spins or orbitals brings, so the crystal may be unstable against one.", "The hull is built from a list of measured and predicted phases of these elements, in the same method. Most of those were relaxed by a learned potential and then loosely by DFT, which in a few left the potential's cell as it was.", "In our tests the cohesive energies of 22 transition metals missed by 0.4 eV per atom on average, and a compound carries its elements' errors in proportion.", "The states at the Fermi level are averaged over about 0.1 eV.", "The formation energy is relative to hcp Sc (ferromagnetic in r²SCAN, unlike the real metal; the moments lower it by about 40 meV per atom) and fcc Rh.", "Our list of phases has no other structure of this formula, so none was compared."], "values": {"formation_energy_eV_per_atom": -1.075, "energy_above_hull_meV_per_atom": 0, "cohesive_energy_eV_per_atom": 5.81, "band_gap_eV": 0.0, "states_at_fermi_level_per_eV_per_atom": 0.27, "unenhanced_sommerfeld_coefficient_mJ_per_K2_per_mol_of_atoms": 0.64, "density_g_per_cm3": 7.42, "volume_Å3_per_atom": 16.54, "magnetic_order": "none", "dimensions_of_bonding": 3, "is_polar": false, "nearest_neighbours_Å": {"Sc–Rh": 2.78}, "neighbours": {"Sc": "8 Rh at 2.78 Å and 6 Sc at 3.21 Å", "Rh": "8 Sc at 2.78 Å and 6 Rh at 3.21 Å"}, "lowest_mixture_of_other_formulas": [{"formula": "Sc6Rh5", "space_group": "Immm", "share_of_atoms": 0.611, "formation_energy_eV_per_atom": -0.952, "structure_is_from": "Alexandria"}, {"formula": "Sc3Rh4", "space_group": "R-3", "share_of_atoms": 0.389, "formation_energy_eV_per_atom": -0.928, "structure_is_from": "Alexandria"}], "energy_above_that_mixture_meV_per_atom": -132}, "measured": ["Measured at an unlisted temperature: a = 3.204 Å (Dwight et al., Acta Crystallographica 18, 835, 1965; COD 2310892). The relaxed volume is 0.6% larger.", "The measured enthalpy of formation is −0.979 ± 0.016 eV per atom, by direct synthesis calorimetry, taken here to be of the form with space group Pm-3m (Selhaoui and Kleppa, Journal of Alloys and Compounds, 1993).", "A measured enthalpy of formation is usually for about 298 K, and from the elements in their standard states. It includes zero-point motion and the heat that the compound and its elements take up from 0 K, which a calculated formation energy leaves out.", "Measured: Sommerfeld coefficient 0.785 mJ/(K²·mol of atoms) (CsCl type).", "Measured: band gap 0 eV (CsCl type, a metal, no gap).", "Measured: formation enthalpy -189 kJ/mol (powder, direct synthesis calorimetry).", "Measured: formation enthalpy -189 kJ/mol, or -0.979 eV/atom.", "Measured: volume 16.45 Å³/atom (diffraction)."], "structure": {"cell": {"a": 3.21}, "sites": [["Sc", "1a", 0, 0, 0], ["Rh", "1b", 0.5, 0.5, 0.5]], "relaxed_in": "r²SCAN", "before_relaxation": {"source": "a measured one from the Crystallography Open Database", "space_group": "Pm-3m", "cell": {"a": 3.204}, "sites": [["Sc", "1a", 0, 0, 0], ["Rh", "1b", 0.5, 0.5, 0.5]]}}, "notes_on_the_results": {"notes": ["The relaxed crystal is itself among the listed phases, one from the Materials Project, and the Materials Project or the COD lists a sample in its space group.", "No lower state came from starting with parallel spins.", "Its electrons could fill whole bands, but these overlap the next by at least 1.16 eV."]}, "run_times": {"relaxation_and_ground_state": ["r²SCAN single point, 4 runs (2 atoms): from 1 s (1,458 k-points, light settings) to 9 s (1,458 k-points, spin-polarised, light settings) on 4 vCPUs, summing to 15 s.", "r²SCAN relaxation, 2 runs (2 atoms, 4 steps): 5 s (2,916 k-points) and 7 s (6,912 k-points) on 4 vCPUs (AMD EPYC).", "r²SCAN single point with band energies (2 atoms, 1,372 k-points, bands at 231 k-points): 3 s on 4 vCPUs (Intel Xeon).", "Together these used 2.0 vCPU-minutes."]}}